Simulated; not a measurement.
{"property": "how strain changes a hop's barrier", "host": "germanium", "formula": "Ge", "defect": "an interstitial Zn", "symbol": "Zn_i", "method": "Plane-wave PAW DFT, in a supercell of 256 sites with one k-point away from Γ, Gaussian smearing of 0.01 eV and no symmetry, at 0 K and without vibrations, dispersion or spin–orbit coupling. The starts are the lowest form and the highest saddle of the lowest path for long-range travel that a search with elastic bands had found in r²SCAN, without strain and with an older build. r²SCAN relaxed the atoms to 0.005 eV/Å without strain, and to 0.01 at each strain of the series. The saddle, to twice those forces, came from a minimum-mode search that tested its curvature and order once but not its ends, and was mostly followed by relaxations across that mode and our own Newton steps along it. HSE06 and PBEsol each moved the atoms again, without strain. Each method has its own lattice and elastic constants, and its cutoff's middle is 450 eV in r²SCAN, 390 eV in HSE06 and 390 eV in PBEsol. Each relaxed cell was searched for lower electronic states. A strained one starts from the unstrained structure and magnetic order, so another form may come lower under strain. Dipoles come from the stress less the perfect supercell's, averaged over the defect's own symmetry. Charged formation energies have Kumagai and Oba's correction, with r²SCAN's static permittivity and its slope in the strain. Their dipoles take the band edge's own slope, in place of the program's estimated offset. A barrier is a plain difference of energies.", "known_error": "This kind missed its check against measurements. The main methods missed five measured migration volumes, all small, by 93% of their mean size on average. Only one was in a host with a gap, germanium, where r²SCAN has the right sign but over twice the size. No saddle's anisotropy was checked. A migration volume can depend on the supercell's size, mostly in oxides and Ge. In r²SCAN a larger supercell changed 13 of 77 migration volumes by over 10% and 0.5 Å³, with a median of 19% among those. Ten of them were among the 32 in oxides, and two among the five in Ge.", "definitions": "Strain and stress are positive in tension. The conventional cell's a lies along x and its b in the plane of x and y, and tensors are listed as xx, yy, zz, yz, xz and xy. The elastic dipole is minus the formation energy's slope in the strain, with the atoms' chemical potentials fixed. The relaxation volume is that energy's slope in the pressure, where 1 Å³ is 6.24 meV/GPa. It's the crystal's change of volume at a fixed number of sites. An atom's listed neighbours are only its nearest, and may leave out bonds that are over about a tenth longer. A charged defect's values depend on where its electrons go, and have the Fermi level tied to the valence band's top unless they name the conduction band. Where a strain splits either edge, dipoles and slopes take its mean. Germanium's gap and conduction edge are taken at L, as in the real crystal, though a method can put Γ lower. The barrier is the saddle's energy over the lowest form's, which needn't lie beside it, and leaves out the defect's formation. The migration dipole is the saddle's less the mean over the lowest form's orientations, and a positive migration volume means that pressure raises the barrier. Under biaxial strain the crystal is a film on the named plane with a free face, and under uniaxial stress a bar along the named direction with free sides, both by linear elasticity. Slopes are for the printed orientation under each equivalent plane or direction. The series takes at each sign the one that lowers the energy most, as if the defect could turn, and does so for the form and the saddle separately, so it gives the easiest copy of this hop, which needn't be enough for long-range travel. The barrier's slopes hold only while a strain splits the lowest form's orientations by less than kT.", "notes": ["In this host relaxation volumes, and the slopes that follow from them, depend on the supercell's size. In r²SCAN a larger supercell changed 9 of 13 tested states' relaxation volumes in this host by 12 to 36%.", "This charge needn't be the stable one at a given Fermi level."], "host_crystal": {"space_group": "Fd-3m", "a_b_c_Å": {"r²SCAN": [5.676, 5.676, 5.676], "HSE06": [5.686, 5.686, 5.686], "PBEsol": [5.676, 5.676, 5.676]}, "volume_per_atom_Å3": {"r²SCAN": 22.86, "HSE06": 22.98, "PBEsol": 22.85}, "bulk_modulus_GPa": {"r²SCAN": 72, "HSE06": 72, "PBEsol": 68}, "elastic_constants_in_r²SCAN_GPa": {"C11": 127, "C12": 44, "C44": 67}, "band_gap_eV": {"r²SCAN": 0.43, "HSE06": 0.74, "PBEsol": 0.09}, "gap_under_pressure_meV_per_GPa": {"r²SCAN": 46.5, "HSE06": 50.6, "PBEsol": 44.1}}, "lowest_form": {"charge": 2, "net_spin_μB": 0, "structure_in_r²SCAN": {"point_group_within_0.04_Å": "-43m", "in_words": "One Zn lies between the sites, with 4 Ge at 2.56 Å and 6 Ge at 2.89 Å.", "nearest_atoms_Å": ["Zn 0.00 0.00 0.00", "Ge -1.48 -1.48 1.48", "Ge 1.48 1.48 1.48", "Ge 1.48 -1.48 -1.48", "Ge -1.48 1.48 -1.48", "Ge 0.00 0.00 -2.89", "Ge 0.00 -2.89 0.00", "Ge 2.89 0.00 0.00", "Ge -2.89 0.00 0.00", "Ge 0.00 2.89 0.00", "Ge 0.00 0.00 2.89"]}, "Bader_charges_and_volumes_in_r²SCAN": "Zn +0.59 e and 13.3 Å³", "elastic_dipole_eV": {"r²SCAN": [7.8, 7.8, 7.8, 0.0, 0.0, 0.0], "HSE06": [7.6, 7.6, 7.6, 0.0, 0.0, 0.0], "PBEsol": [7.4, 7.4, 7.4, 0.0, 0.0, 0.0]}, "relaxation_volume_Å3": {"r²SCAN": 17.4, "HSE06": 17.0, "PBEsol": 17.4}, "relaxation_volume_with_the_Fermi_level_at_the_conduction_band_Å3": {"r²SCAN": 32.3, "HSE06": 33.2, "PBEsol": 31.5}}, "saddle": {"charge": 2, "net_spin_μB": 0, "structure_in_r²SCAN": {"point_group_within_0.04_Å": "-3m", "in_words": "One Zn lies between the sites, with 6 Ge at 2.50 Å.", "nearest_atoms_Å": ["Zn 0.00 0.00 0.00", "Ge -0.75 -2.27 -0.75", "Ge 2.27 0.75 -0.75", "Ge 0.75 -0.75 -2.27", "Ge -0.75 0.75 2.27", "Ge -2.27 -0.75 0.75", "Ge 0.75 2.27 0.75"]}, "Bader_charges_and_volumes_in_r²SCAN": "Zn +0.45 e and 14.3 Å³", "elastic_dipole_eV": {"r²SCAN": [9.5, 9.5, 9.5, 0.4, -0.4, 0.4], "HSE06": [9.5, 9.5, 9.5, 0.5, -0.5, 0.5], "PBEsol": [9.0, 9.0, 9.0, 0.5, -0.5, 0.5]}, "relaxation_volume_Å3": {"r²SCAN": 21.3, "HSE06": 21.0, "PBEsol": 21.2}, "relaxation_volume_with_the_Fermi_level_at_the_conduction_band_Å3": {"r²SCAN": 36.2, "HSE06": 37.2, "PBEsol": 35.4}}, "hop": {"largest_moves_between_its_ends": "Zn by (1.4, -1.4, 1.4) Å", "barrier_eV": {"r²SCAN": 0.17, "HSE06": 0.23, "PBEsol": 0.21}, "migration_dipole_eV": {"r²SCAN": [1.8, 1.8, 1.8, 0.4, -0.4, 0.4], "HSE06": [1.8, 1.8, 1.8, 0.5, -0.5, 0.5], "PBEsol": [1.6, 1.6, 1.6, 0.5, -0.5, 0.5]}, "migration_volume_Å3": {"r²SCAN": 3.9, "HSE06": 4.0, "PBEsol": 3.9}, "slopes_of_the_barrier": {"meV_per_%_of_biaxial_strain": {"(0 0 1), (0 1 0), (1 0 0)": {"r²SCAN": -23, "HSE06": -24, "PBEsol": -19}}, "meV_per_%_of_strain_under_uniaxial_stress": {"[1 1 0], [1 0 -1], [0 1 1]": {"r²SCAN": -15, "HSE06": -17, "PBEsol": -14}, "[1 -1 0], [1 0 1], [0 1 -1]": {"r²SCAN": -8, "HSE06": -7, "PBEsol": -4}}}, "classical_rates_with_an_assumed_prefactor_of_1e13_per_s": {"at_400_°C": "A method's barrier is under 3 kT, so such a rate doesn't apply."}}, "agreement_of_the_methods": "Each of the defect's volumes and slopes has 3 methods. Of the 7 that aren't close to zero, they agree on every sign, and their range is a median 5% of the largest size.", "series_in_r²SCAN": {"hydrostatic_pressure": {"volume_change_%": [-1.5, 0.0, 1.5], "pressure_GPa": [1.12, 0.0, -1.04], "lowest_form": {"mean_distance_from_Zn_to_its_4_nearest_Ge_Å": [2.55, 2.56, 2.569]}, "saddle": {"mean_distance_from_Zn_to_its_6_nearest_Ge_Å": [2.495, 2.505, 2.516]}, "barrier_eV": [0.194, 0.167, 0.141]}, "biaxial_strain_on_(0 0 1)_unless_another_is_named": {"strain_%": [-2.0, -1.0, 0.0, 1.0, 2.0], "stress_GPa": [-3.03, -1.46, 0.0, 1.35, 2.52], "volume_change_per_unit_strain": 1.3, "lowest_form": {"mean_distance_from_Zn_to_its_4_nearest_Ge_Å": [2.544, 2.552, 2.56, 2.568, 2.577]}, "saddle": {"mean_distance_from_Zn_to_its_6_nearest_Ge_Å": [2.488, 2.497, 2.505, 2.514, 2.523]}, "barrier_eV": [0.219, 0.192, 0.167, 0.146, 0.129]}, "uniaxial_stress_along_[1 1 0]_unless_another_is_named": {"strain_%": [-1.0, 0.0, 1.0], "stress_GPa": [-1.42, 0.0, 1.34], "volume_change_per_unit_strain": 0.64, "lowest_form": {"mean_distance_from_Zn_to_its_4_nearest_Ge_Å": [2.556, 2.56, 2.564]}, "saddle": {"direction": ["[1 -1 0]", null, "[1 1 0]"], "mean_distance_from_Zn_to_its_6_nearest_Ge_Å": [2.503, 2.505, 2.512]}, "barrier_eV": [0.175, 0.167, 0.153]}}, "run_times": ["r²SCAN relaxation and search for lower states of the perfect supercell, in the DFT code (256 atoms): 252 s on 32 vCPUs (AMD EPYC).", "r²SCAN relaxation and search for lower states, in the DFT code (257 atoms): 465 s on 32 vCPUs (AMD EPYC).", "r²SCAN relaxations and searches for lower states under strain of the perfect supercell, in the DFT code, 4 runs (256 atoms): 372 to 753 s each on 32 vCPUs (AMD EPYC).", "r²SCAN relaxations and searches for lower states under strain, in the DFT code (257 atoms): 1,998 s on 32 vCPUs (AMD EPYC).", "r²SCAN saddle search and search for lower states, in the DFT code (257 atoms): 2,772 s on 32 vCPUs (Intel Xeon).", "r²SCAN saddle searches and searches for lower states under strain, in the DFT code (257 atoms): 1,843 s on 32 vCPUs (AMD EPYC).", "HSE06 relaxation and search for lower states of the perfect supercell, in the DFT code (256 atoms): 84 s on one H200.", "HSE06 relaxation and search for lower states, in the DFT code (257 atoms): 80 s on one H200.", "HSE06 saddle search and search for lower states, in the DFT code (257 atoms): 85 s on one H200.", "PBEsol relaxation and search for lower states of the perfect supercell, in the DFT code (256 atoms): 150 s on 32 vCPUs (AMD EPYC).", "PBEsol relaxation and search for lower states, in the DFT code (257 atoms): 233 s on 32 vCPUs (Intel Xeon).", "PBEsol saddle search and search for lower states, in the DFT code (257 atoms): 169 s on 32 vCPUs (AMD EPYC)."]}